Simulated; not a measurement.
{"formula": "Rb3Ce2YTe6", "space_group": "C2/m", "property": "effective masses", "method": {"name": "r²SCAN+rVV10 without spin–orbit coupling or phonons, as the bare bands' conductivity masses, averaged over each edge's carriers at 300 K", "program": "The DFT code and BoltzTraP2 26.3.1"}, "notes": ["A carrier's mass is the harmonic mean over directions.", "The distance to the next band is the least at one k-point, among the states within 0.1 eV of the edge.", "Spin–orbit coupling on its heavy atoms can change the masses markedly.", "The moments are held in their order, which a real crystal may have lost at 300 K. Another order, even of nearly the same energy, can halve or double a heavy mass.", "Values are capped at 50 mₑ. A heavier mass is only rough, and the interpolation's noise can make it far too light.", "Coordinates of k are in the reciprocal axes of the conventional cell.", "The remaining notes are on the crystal's structure and ground state.", "r²SCAN leaves the 4f electron of trivalent Ce at the Fermi level, which can make an insulator a metal. A partly filled 4f shell has several states in r²SCAN, and a calculation can end in one that is up to 0.1 eV per atom above the lowest.", "r²SCAN+rVV10 can choose the wrong magnetic order, or give one to a crystal that really has none."], "caution": "Some of these results are doubtful; see the notes after them.", "structure": {"cell": {"a": 7.986, "b": 13.833, "c": 8.832, "beta": 107.55}, "sites": [["Rb", "2a", 0, 0, 0], ["Rb", "4g", 0, 0.3307, 0], ["Ce", "4h", 0, 0.1663, 0.5], ["Y", "2d", 0, 0.5, 0.5], ["Te", "4i", 0.2445, 0, 0.7067], ["Te", "8j", 0.2308, 0.3376, 0.7056]], "relaxed_in": "r²SCAN+rVV10", "starting_structure": "a calculated one from the Alexandria database"}, "values": {"electron_mass_mₑ": 19, "electron_masses_by_direction_mₑ": {"along a": 13, "along b": 13, "normal to the ab plane": "over 50"}, "electron_density_of_states_mass_mₑ": 21, "effective_density_of_conduction_states_at_300_K_per_cm3": 2.4e+21, "conduction_bottom_at": "zone-boundary point k = (0, 1, 0.5)", "distance_to_the_next_conduction_band_of_its_spin_eV": 0.0, "hole_mass_mₑ": "over 50", "hole_masses_by_direction_mₑ": {"at 16° from a": "over 50", "along b": "over 50", "at 16° from the normal to the ab plane": "over 50"}, "hole_density_of_states_mass_mₑ": 29, "effective_density_of_valence_states_at_300_K_per_cm3": 3.9e+21, "valence_top_at": "zone-boundary point k = (0, 1, 0)", "distance_to_the_next_valence_band_of_its_spin_eV": 0.76}, "ground_state": {"method": "r²SCAN+rVV10", "program": "dft", "energy_above_hull_meV_per_atom": 2, "magnetic_order": "antiferromagnetic"}, "notes_on_the_results": {"notes": ["Electrons, whose edge lies at the zone-boundary point k = (0, 1, 0.5): 12.8 mₑ along a, 13.0 along b and 150 normal to the ab plane, with a harmonic mean of 18.6. Their density-of-states mass, with all bands and valleys, is 21.0 mₑ. At the edge's own wavevector, the next band of its spin lies 0.06 eV higher. Among the states within 0.1 eV of the edge, that vertical distance falls to zero.", "The valence band comes within 0.02 eV of its top at the zone-boundary point k = (0, 1, 0.5) too.", "Holes, whose edge lies at the zone-boundary point k = (0, 1, 0): 4200 mₑ at 16° from a, 4400 along b and 9100 at 16° from the normal to the ab plane, with a harmonic mean of 5200. Their band comes within 0.02 eV of that edge at the zone-boundary point k = (0, 1, 0.5), where the gap counts as direct. Their density-of-states mass, with all bands and valleys, is 29.1 mₑ. At the edge's own wavevector, the next band of its spin lies 1.15 eV lower. Among the states within 0.1 eV of the edge, that vertical distance falls to about 0.76 eV.", "HSE06 puts the conduction bottom at zone-boundary point k = (0, 1, 0), so the electrons' masses may differ from these.", "HSE06 puts the valence top at Γ, so the holes' masses may differ from these.", "The gap of these bands, 1.06 eV, is well under HSE06's, 2.19, so their edges may be other states than the real ones, or have other shapes.", "The conduction band may be cerium's 4f, which r²SCAN misplaces.", "The remaining notes are on the crystal's structure and ground state.", "Beside the open 4f shell of trivalent Ce, the gap in r²SCAN+rVV10 usually opens at the 4f levels, and one of this size was typically a third of HSE06's in our tests."], "on_the_method": {"known_error": "We have no test on magnets or on bands as narrow as its electrons' and holes', whose masses depend strongly on the functional, and whose real carriers often hop as small polarons."}}, "run_times": {"this_property": ["r²SCAN+rVV10 single point with band energies, 7 runs (12 atoms, 100 k-points, spin-polarised): from 72 s (bands at 1 k-point) to 7.5 min (bands at 259 k-points) on 16 vCPUs, summing to 37 min.", "BoltzTraP2, band interpolation and Boltzmann transport (12 atoms, 14 bands, 494 irreducible k-points): 20 s on 4 vCPUs (AMD EPYC).", "Together these used 9.8 vCPU-hours."]}}